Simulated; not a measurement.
{"formula": "Y2AuGe2", "space_group": "P4/mbm", "property": "electric field gradients and quadrupole couplings", "method": {"name": "r²SCAN", "program": "dft", "known_error": "These runs use's own PAW data, which differ from the ground state's."}, "notes": ["The gradients are for atoms at rest. Vzz is the tensor's principal value of largest size. A coupling is the size of eQVzz/h, for the isotope's tabulated quadrupole moment Q (Stone, IAEA, INDC(NDS)-0833, 2021).", "Spin–orbit coupling is left out, which can move the gradients at and beside Au. In our tests it moved some heavy elements' by next to nothing, and Bi's in Bi₂Se₃ by over half."], "caution": "Some of these results are doubtful; see the notes after them.", "structure": {"cell": {"a": 7.064, "c": 4.272}, "sites": [["Y", "4g", 0.1756, 0.6756, 0], ["Au", "2b", 0, 0, 0.5], ["Ge", "4h", 0.3728, 0.8728, 0.5]], "relaxed_in": "r²SCAN", "starting_structure": "a calculated one from the Alexandria database"}, "values": {"sites": {"Y": {"Vzz_1e21_V_per_m2": -3.94, "asymmetry": 0.88}, "Au": {"Vzz_1e21_V_per_m2": -3.19, "asymmetry": 0.0, "Vzz_axis": "along c", "isotope": "197Au", "quadrupole_coupling_size_MHz": 42.2, "highest_NQR_line_MHz": 21.1}, "Ge": {"Vzz_1e21_V_per_m2": -14.1, "asymmetry": 0.11, "isotope": "73Ge", "quadrupole_coupling_size_MHz": 67.0, "highest_NQR_line_MHz": 11.1}}}, "ground_state": {"method": "r²SCAN", "program": "dft", "energy_above_hull_meV_per_atom": 62, "magnetic_order": "none"}, "notes_on_the_results": {"notes": ["By Löwdin's projections in the DFT code, Au's d orbitals hold 9.59 electrons, and dxy + dx²−y² − (dxz + dyz)/2 − dz² is −0.05, with z along the axis of Vzz. These counts move charge from anions to cations, so they compare only between sites with like neighbours, and to about 0.03 electron. A positive imbalance makes Vzz more positive, but uneven p orbitals, which aren't counted, often outweigh it.", "The gradient at Au is less sure than the known error says. Those of linear gold(I) were 11 to 38% too small, and those of square-planar gold(III) up to 1.9 mm/s off, most of all where the measured one is near zero.", "At Y and Ge, a coarser mesh of k-points may change the gradient by up to a quarter, or by 0.04 × 10²¹ V/m² where it is small.", "Where the asymmetry is near 1, Vzz's sign and axis say little."]}, "run_times": {"this_property": ["r²SCAN single point with electric field gradients (10 atoms, 1,944 k-points): 66 s on 4 vCPUs (Intel Xeon).", "r²SCAN single point with electric field gradients on a coarser k-mesh as a check (10 atoms, 882 k-points): 27 s on 4 vCPUs (Intel Xeon).", "r²SCAN single point (10 atoms, 400 k-points): 25 s on 4 vCPUs (Intel Xeon).", "Together these used 7.9 vCPU-minutes."]}}